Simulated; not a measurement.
{"material": "TiAl on CdZnTe₂(001)", "family": "semiconductors under one contact", "design": {"semiconductor": "CdZnTe2", "face": "(001)", "contact": "TiAl"}, "name": "TiAl on CdZnTe₂(001)", "semiconductor": "CdZnTe2", "semiconductor_face": "(001)", "contact": "TiAl", "contact_structure": "L1₀", "contact_space_group": "P4/mmm", "spin": "none, so any magnetic order is left out", "terminating_element": null, "segregated_element": null, "method": "Periodic cells of alternating semiconductor and contact, each with two interfaces and its own orientation of the contact, which takes the strain. The learned potential PET-MAD chose each cell's endings and arrangement. Our DFT code then relaxed all but the semiconductor's middle in r²SCAN (PAW, 480 eV). A barrier joins r²SCAN's Fermi level to the bulk's HSE06 band edges through the electrostatic potential in that middle, with spin–orbit coupling in the valence edge. It and the interface energy are means of the cell's two interfaces. The interface energy is against the bulk semiconductor and the strained contact, whose strain energy is the learned potential's, at the chemical potentials given, which are in the middle of any range that is left free, and against the pure element for any added atoms. That with no reservoir has each cell at the potentials that favour it least, of those that the two crystals allow with the difference between the two mixed elements held as given. A relaxation has settled once its forces are under 0.12 eV/Å and the next step promises under 0.03 eV, or once they are under 0.35 eV/Å and two steps have gained under 0.03 eV.", "check_against_measurements": {"summary": "The calculated electron barriers were compared with 84 published values, for cleanly laid metals and a few silicides on 16 semiconductors, and their difference between two semiconductors under one contact was 0.42 eV off (root mean square), or 0.38 eV without two partly finished cases. Diamond, SiC, GaN and ZnO were then set aside, as their barriers had been 0.6 to 1.2 eV off in separate checks of changing the contact, and on the other eleven it was 0.30 eV off, against 0.58 eV for predicting none, with barriers that were 0.16 eV too low on average, and nearly 0.4 eV on ZnS, ZnTe and CdTe. The difference between two contacts on one III–V crystal was worse than predicting none, and so was that between two nitrides or other such compounds on Si or Ge. On Ge, counting a later comparison, six of the seven contacts that were calculated under 0.35 eV measure 0.49 to 0.60. The ordered alloys, InAs, GaSb, AlSb, AlP, BP, BAs, BeTe, CdSe, the polar faces of CdS, compound contacts on any of these but Si and Ge, hole barriers, interface energies and the effect of changing the face are unchecked.", "properties": {"electron barrier": {"bar": "missed, with an error in a change of 0.42 eV, against a bar of 0.40 and 1.50 for predicting no change, once two partly finished cases are counted", "least_change_taken_as_resolved": "0.45 eV"}}, "failed": {"a barrier's change between two contacts on one III–V crystal": "an error in a change of 0.22 eV, against a bar of 0.40 and 0.17 for predicting no change", "a barrier's change between two nitrides or other such compounds on Si or Ge": "an error in a change of 0.36 eV, against a bar of 0.40 and 0.26 for predicting no change"}}, "notes": ["with one cell, the barrier is that of the arrangement found, and another search could give a different one", "every interface is clean and at 0 K; the search lets the outer 3 to 4 Å of each crystal mix, which for a reactive metal can take up most or all of the contact, as that may be only 11 Å thick", "the search is short and can miss the lowest arrangement, and the barriers have no image lowering or band bending", "the k-mesh is shifted to leave out the zone's centre, so states at a band's very edge aren't sampled; a negative barrier means that the Fermi level lies in the band, and its size is rough", "VASP supplied the band edges' small steps from the k-mesh to the true extrema, and the spin–orbit shift", "the two mixed elements' chemical potentials differ as the energies of formation of CdTe and ZnTe do, or as nearly as the contact allows", "CdZnTe₂ is an ordered crystal, which stands for the alloy with equal parts", "a parent compound's calculated gap is 0.2 to 0.4 eV too narrow, so this crystal's is probably narrower than the real alloy's"], "caution": "Some of these results are doubtful; see the notes after them.", "electron_barrier_eV": 0.71, "hole_barrier_eV": 0.76, "hse06_band_gap_eV": 1.48, "interface_energy_J_per_m2": 0.68, "interface_energy_with_no_reservoir_J_per_m2": 1.69, "values_are": "means over the cells", "cells_without_a_result": 0, "barrier_standard_error_eV": 0.4, "barrier_standard_error_is": "from the difference between a cell's two interfaces", "chemical_potentials_against_the_elements_eV": {"Cd": -0.56, "Zn": -0.56, "Te": -0.56, "Ti": -0.45, "Al": -0.45}, "cells": [{"contact_face": "(001)", "contact_strains_percent": [0.5, 0.5], "area_angstrom2": 39.9, "formula": "Al15Cd8Te20Ti20Zn7", "electron_barrier_eV": 0.71, "hole_barrier_eV": 0.76, "interface_energy_J_per_m2": 0.68, "rough_electron_barriers_at_the_semiconductors_upper_and_lower_faces_from_the_field_in_its_middle_eV": [1.11, 0.31], "depth_of_the_deepest_atom_whose_bonding_differs_from_the_bulks_angstrom": 3.4, "k_mesh": [4, 4, 1], "largest_force_eV_per_angstrom": 0.086, "relaxation_settled": true, "thickest_mixed_layer_angstrom": 0.0, "contact_atoms": 35, "contact_atoms_over_3.6_angstrom_from_the_semiconductors": 25, "structure_from_the_learned_potential": {"lattice_angstrom": [[4.468, 4.468, 0.0], [-4.468, 4.468, 0.0], [-0.317, 3.974, 42.192]], "species": ["Al", "Al", "Al", "Al", "Al", "Ti", "Ti", "Ti", "Ti", "Ti", "Te", "Te", "Te", "Cd", "Cd", "Te", "Te", "Zn", "Zn", "Te", "Te", "Cd", "Cd", "Te", "Te", "Zn", "Zn", "Te", "Te", "Cd", "Cd", "Te", "Te", "Zn", "Zn", "Te", "Te", "Cd", "Cd", "Te", "Te", "Zn", "Te", "Te", "Te", "Ti", "Ti", "Ti", "Ti", "Ti", "Al", "Al", "Al", "Al", "Al", "Ti", "Ti", "Ti", "Ti", "Ti", "Al", "Al", "Al", "Al", "Al", "Ti", "Ti", "Ti", "Ti", "Ti"], "cartesian_positions_angstrom": [[1.241, 5.288, -16.813], [-2.387, 3.493, -16.809], [-1.484, 6.213, -16.782], [0.328, 2.562, -16.783], [3.892, 4.387, -16.783], [-0.565, 4.396, -14.964], [0.346, 7.087, -14.763], [-1.486, 1.684, -14.756], [2.066, 3.463, -14.727], [-3.238, 5.304, -14.718], [-1.934, 3.638, -12.827], [0.781, 5.212, -12.805], [3.859, 4.33, -12.761], [1.473, 2.189, -12.054], [2.145, 6.697, -10.24], [0.244, 2.22, -9.362], [-0.37, 6.703, -9.308], [0.011, -0.059, -7.827], [0.012, 4.517, -7.838], [2.234, 4.468, -6.376], [-2.234, 4.468, -6.376], [2.234, 2.234, -4.653], [2.234, 6.702, -4.653], [0.0, 6.702, -2.929], [0.0, 2.234, -2.929], [0.0, 0.0, -1.464], [0.0, 4.468, -1.464], [2.234, 4.468, 0.0], [-2.234, 4.468, 0.0], [2.234, 2.234, 1.724], [2.234, 6.702, 1.724], [0.0, 6.702, 3.447], [0.0, 2.234, 3.447], [0.0, 0.0, 4.912], [0.0, 4.468, 4.912], [2.234, 4.468, 6.376], [-2.234, 4.468, 6.376], [2.282, 2.245, 8.122], [2.198, 6.697, 8.124], [0.011, 2.006, 9.805], [0.008, 6.891, 9.942], [-0.115, 4.434, 10.31], [2.669, 5.669, 13.239], [-1.076, 4.274, 13.249], [1.968, 2.637, 13.264], [-0.002, 2.128, 15.215], [0.888, 4.774, 15.234], [-2.675, 3.007, 15.274], [3.567, 3.894, 15.293], [-1.786, 5.692, 15.402], [-3.598, 4.79, 17.271], [0.03, 6.582, 17.274], [2.681, 5.689, 17.277], [-0.883, 3.876, 17.296], [1.772, 3.023, 17.299], [0.894, 4.79, 19.331], [0.001, 2.108, 19.334], [3.576, 3.901, 19.309], [-1.787, 5.684, 19.296], [-2.68, 2.999, 19.317], [2.684, 5.678, 21.345], [1.797, 3.001, 21.343], [-3.575, 4.787, 21.342], [-0.004, 6.583, 21.341], [-0.896, 3.9, 21.339], [0.894, 4.791, 23.357], [0.001, 2.113, 23.361], [3.576, 3.895, 23.4], [-1.783, 5.678, 23.365], [-2.678, 2.999, 23.36]]}, "structure_relaxed_in_r2scan": {"lattice_angstrom": [[4.468, 4.468, 0.0], [-4.468, 4.468, 0.0], [-0.301, 3.994, 42.14]], "species": ["Al", "Al", "Al", "Al", "Al", "Ti", "Ti", "Ti", "Ti", "Ti", "Te", "Te", "Te", "Cd", "Cd", "Te", "Te", "Zn", "Zn", "Te", "Te", "Cd", "Cd", "Te", "Te", "Zn", "Zn", "Te", "Te", "Cd", "Cd", "Te", "Te", "Zn", "Zn", "Te", "Te", "Cd", "Cd", "Te", "Te", "Zn", "Te", "Te", "Te", "Ti", "Ti", "Ti", "Ti", "Ti", "Al", "Al", "Al", "Al", "Al", "Ti", "Ti", "Ti", "Ti", "Ti", "Al", "Al", "Al", "Al", "Al", "Ti", "Ti", "Ti", "Ti", "Ti"], "cartesian_positions_angstrom": [[1.218, 5.276, -16.8], [-2.403, 3.468, -16.798], [-1.49, 6.177, -16.764], [0.295, 2.551, -16.771], [3.874, 4.367, -16.782], [-0.579, 4.371, -14.924], [0.326, 7.088, -14.77], [-1.513, 1.655, -14.767], [2.051, 3.445, -14.779], [-3.272, 5.281, -14.766], [-1.997, 3.619, -12.827], [0.782, 5.195, -12.813], [3.822, 4.318, -12.771], [1.402, 2.183, -12.166], [2.17, 6.744, -10.191], [0.27, 2.217, -9.372], [-0.353, 6.7, -9.305], [0.007, -0.062, -7.827], [0.016, 4.518, -7.84], [2.234, 4.468, -6.376], [-2.234, 4.468, -6.376], [2.234, 2.234, -4.653], [2.234, 6.702, -4.653], [0.0, 6.702, -2.929], [0.0, 2.234, -2.929], [0.0, 0.0, -1.464], [0.0, 4.468, -1.464], [2.234, 4.468, 0.0], [-2.234, 4.468, 0.0], [2.234, 2.234, 1.724], [2.234, 6.702, 1.724], [0.0, 6.702, 3.447], [0.0, 2.234, 3.447], [0.0, 0.0, 4.912], [0.0, 4.468, 4.912], [2.234, 4.468, 6.376], [-2.234, 4.468, 6.376], [2.28, 2.243, 8.108], [2.207, 6.696, 8.109], [0.016, 1.999, 9.794], [0.016, 6.877, 9.926], [-0.089, 4.425, 10.258], [2.675, 5.671, 13.266], [-1.134, 4.233, 13.271], [2.026, 2.682, 13.283], [-0.02, 2.13, 15.298], [0.906, 4.764, 15.308], [-2.668, 2.989, 15.348], [3.553, 3.905, 15.362], [-1.79, 5.684, 15.41], [-3.588, 4.796, 17.29], [0.011, 6.569, 17.294], [2.679, 5.684, 17.308], [-0.883, 3.882, 17.316], [1.768, 3.01, 17.32], [0.894, 4.79, 19.318], [-0.006, 2.105, 19.323], [3.581, 3.896, 19.288], [-1.788, 5.682, 19.291], [-2.69, 3.001, 19.289], [2.682, 5.677, 21.334], [1.798, 3.002, 21.334], [-3.581, 4.781, 21.334], [-0.004, 6.582, 21.332], [-0.903, 3.897, 21.328], [0.892, 4.793, 23.352], [-0.006, 2.112, 23.352], [3.576, 3.895, 23.402], [-1.786, 5.677, 23.357], [-2.683, 2.992, 23.369]]}}], "notes_on_the_results": {"notes": ["in cell 1 the two interfaces together are rich in the semiconductor's anions, as the search could choose among a face's endings and add atoms; a real contact with fewer to draw on could have another barrier", "the search could add or remove atoms at the chemical potentials given, as if from a reservoir, and the interface energy includes what that gained; had the two crystals been their only source, with pure elements left over or the alloy's proportions shifted, the same cells would give 1.69 J/m², or less if those elements reacted in turn", "along (001) this ordered alloy is a stack of pure planes, and the search tried only three of each face's four endings, so which parent compound's layer meets the contact, and a surplus of up to a plane, may come from that limit or from only a slight preference"]}, "run_times": ["structure search with the learned potential PET-MAD (70 atoms): 444 s on 16 vCPUs (AMD EPYC).", "r²SCAN relaxation in our DFT code (70 atoms): 66 s on 16 vCPUs (AMD EPYC).", "r²SCAN single point in our DFT code (70 atoms): 175 s on 16 vCPUs (AMD EPYC)."]}